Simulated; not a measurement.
{"formula": "CsHgPdF5", "space_group": "Imma", "property": "Bader charges", "method": {"name": "r²SCAN, with Bader's analysis of the density", "program": "our DFT code", "known_error": "In our tests on over 100 crystals, our DFT code's and VASP's mean charges of an element differed by 0.01 e in the median, and by about 0.3 e at most, in perchlorates, where our DFT code's match a calculation with all the electrons."}, "notes": ["A Bader charge is not an oxidation state: in a salt it's usually smaller, and in an alloy it also counts how the atoms share the space.", "Our own script averages the atoms' charges, and gives any maximum of the density on a bond between two like atoms of a non-metal or metalloid to those atoms.", "The values leave out spin–orbit coupling.", "The remaining notes are on the crystal's structure and ground state.", "In our tests on compounds of Rh, Ir, Pd, Pt or Au with oxygen or a halogen, the gap in r²SCAN was typically 30 to 50% narrower than HSE06's, which may itself be too wide."], "structure": {"cell": {"a": 6.825, "b": 8.027, "c": 10.769}, "sites": [["Cs", "4e", 0, 0.25, 0.6047], ["Hg", "4a", 0, 0, 0], ["Pd", "4c", 0.25, 0.25, 0.25], ["F", "4e", 0, 0.25, 0.9053], ["F", "16j", 0.2312, 0.0767, 0.3791]], "relaxed_in": "r²SCAN", "starting_structure": "a calculated one from the Open Quantum Materials Database"}, "values": {"mean_charges_e": {"Cs": 0.94, "Hg": 1.33, "Pd": 1.09, "F": -0.67}, "mean_basin_volumes_Å3": {"Cs": 35.7, "Hg": 18.5, "Pd": 18.3, "F": 15.0}}, "ground_state": {"method": "r²SCAN", "program": "our DFT code", "energy_above_hull_meV_per_atom": 19, "magnetic_order": "none"}, "run_times": {"this_property": ["Our DFT code, r²SCAN single point with Bader charges (16 atoms, 144 k-points): 32 s on 4 vCPUs (Intel Xeon)."]}}